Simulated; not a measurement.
{"formula": "CsBeMnS3", "space_group": "Cmcm", "property": "relaxed structure and formation energy", "method": {"name": "r²SCAN", "program": "dft", "known_error": "On compounds other than oxides and halides in our tests, it missed measured formation enthalpies by 0.06 eV per atom and volumes by 1.6% on average. Its competing phases and elements may have used any of our builds. Put on one zero, their energies agreed within 0.13 meV per atom in nine of ten, but about one magnetic run in fifty ended in another state."}, "notes": ["A learned potential took the relaxation's first steps, and DFT finished it. No distortion of lower symmetry was looked for, except any that an order of spins or orbitals brings, so the crystal may be unstable against one.", "The hull is built from a list of measured and predicted phases of these elements, in the same method. Most of those were relaxed by a learned potential and then loosely by DFT, which in a few left the potential's cell as it was.", "In our tests the cohesive energies of 22 transition metals missed by 0.4 eV per atom on average, and a compound carries its elements' errors in proportion.", "A label such as S1 counts that element's sites, in the structure's order.", "Our list of phases has no other structure of this formula, so none was compared.", "Its gap is called direct or indirect in the zone of the magnetic cell, which is twice as large as the crystal's primitive cell and folds its bands.", "r²SCAN can choose the wrong magnetic order, or give one to a crystal that really has none."], "caution": "Some of these results are doubtful; see the notes after them.", "values": {"formation_energy_eV_per_atom": -1.175, "energy_above_hull_meV_per_atom": 40, "cohesive_energy_eV_per_atom": 3.94, "band_gap_eV": 0.41, "gap_is_direct": false, "least_direct_gap_eV": 0.44, "density_g_per_cm3": 3.58, "volume_Å3_per_atom": 22.66, "magnetic_order": "antiferromagnetic", "kind_of_order_is_decided_in_this_method": true, "net_moment_μB_per_formula_unit": 0.0, "dimensions_of_bonding": 3, "is_polar": false, "nearest_neighbours_Å": {"Be–S": 2.12, "Mn–S": 2.4, "Cs–S": 3.39}, "neighbours": {"Cs": "8 S (2 at 3.39, 4 at 3.54 and 2 at 3.88 Å) and 2 Cs at 3.56 Å", "Be": "4 S (2 at 2.12 and 2 at 2.14 Å) [BeS₄ tetrahedron, angles 106 to 118°]", "Mn": "6 S (4 at 2.40 and 2 at 2.64 Å) [MnS₆ octahedron, angles 84 to 96°]", "S1": "2 Be at 2.12 Å (114° apart), 2 Mn at 2.64 Å and 2 Cs at 3.39 Å", "S2": "1 Be at 2.14 Å, 2 Mn at 2.40 Å and 3 Cs (2 at 3.54 and 1 at 3.88 Å)"}, "shortest_distances_of_other_pairs_Å": {"Be–Mn": 3.1, "Be–Be": 3.56, "Mn–Mn": 3.56, "Cs–Be": 3.97}, "lowest_mixture_of_other_formulas": [{"formula": "Cs2Mn3S4", "space_group": "Ibam", "share_of_atoms": 0.5, "formation_energy_eV_per_atom": -1.331, "structure_is_from": "the Materials Project"}, {"formula": "BeS", "space_group": "F-43m", "share_of_atoms": 0.333, "formation_energy_eV_per_atom": -1.222, "structure_is_from": "the Materials Project"}, {"formula": "Cs2S5", "space_group": "P2_12_12_1", "share_of_atoms": 0.097, "formation_energy_eV_per_atom": -0.757, "structure_is_from": "the Materials Project"}, {"formula": "Cs2S3", "space_group": "Cmc2_1", "share_of_atoms": 0.069, "formation_energy_eV_per_atom": -0.989, "structure_is_from": "the Materials Project"}], "energy_above_that_mixture_meV_per_atom": 40}, "structure": {"cell": {"a": 3.558, "b": 15.195, "c": 10.058}, "sites": [["Cs", "4c", 0, 0.2581, 0.25], ["Be", "4c", 0, 0.5242, 0.25], ["Mn", "4a", 0, 0, 0], ["S", "4c", 0, 0.948, 0.25], ["S", "8f", 0, 0.4034, 0.5672]], "relaxed_in": "r²SCAN", "before_relaxation": {"source": "a calculated one from the Open Quantum Materials Database", "space_group": "Cmcm", "cell": {"a": 3.597, "b": 15.364, "c": 9.706}, "sites": [["Cs", "4c", 0, 0.2625, 0.25], ["Be", "4c", 0, 0.533, 0.25], ["Mn", "4a", 0, 0, 0], ["S", "4c", 0, 0.9552, 0.25], ["S", "8f", 0, 0.3995, 0.5619]]}}, "notes_on_the_results": {"notes": ["Through its 4 S, Be shares edges with 4 Mn, and corners with 2 Be (Be–S–Be 114°). Through its 6 S, Mn shares edges with 4 Be and 2 Mn, and corners with 2 Mn (Mn–S–Mn 145°). That count leaves out Cs.", "The formation energy is relative to bcc Cs, hcp Be, antiferromagnetic δ-Mn (lower in r²SCAN than its usual form) and orthorhombic S₈.", "Without a U, the gap in r²SCAN of a compound with moments on an open d shell can be several times too narrow."]}, "run_times": {"relaxation_and_ground_state": ["The learned potential PET-OMat, first guess at the structure, which DFT may not use (12 atoms): 12 s on 4 vCPUs (AMD EPYC).", "r²SCAN single point (12 atoms, 40 k-points, spin-polarised): 45 s on 4 vCPUs (Intel Xeon).", "r²SCAN single point, 27 runs (spin-polarised): from 8 s (12 atoms, 180 k-points, light settings) to 84 s (48 atoms, 120 k-points) on 16 vCPUs (Intel Xeon), summing to 14 min.", "r²SCAN relaxation, 6 runs (spin-polarised): from 17 s (12 atoms, 144 k-points, 6 steps) to 82 s (24 atoms, 240 k-points, 4 steps) on 16 vCPUs (Intel Xeon), summing to 4.1 min.", "r²SCAN single point with band energies, 3 runs (24 atoms, 240 k-points, spin-polarised): from 26 s (bands at 10 k-points) to 86 s (bands at 97 k-points) on 16 vCPUs, summing to 3.1 min.", "Together these used 5.8 vCPU-hours."]}}